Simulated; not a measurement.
{"series": "XPS shifts: single H atoms in oxygen vacancies in amorphous Ga–Zn oxide (Ga:Zn = 1:2)", "what_changes": "the site", "about": "These values are gathered from the members' own records, and the series may have further members that aren't given here. A pair of members is compared in the methods that have both. The methods disagree on it if two put it in opposite orders, each by more than any stated margin, and it's otherwise too close to tell if one is within that margin. Signs are counted likewise. A percentage is null where the mean size is within the margin. Agreement between methods doesn't show that they're right.", "quantities": [{"quantity": "the change from the perfect film in the mean initial-state shift of the O within 4 Å of the defect at charge −1 (with two electrons trapped on metals), in eV", "methods_and_checks": ["Plane-wave PAW DFT in VASP 6.6.1, with the potentials In_d, Ga_d_GW, Zn, O and H, at 450 eV, in a periodic amorphous cell of about 72 metal atoms, made self-consistent at the one k-point (¼, ¼, ¼). Each run begins with a rough one in PBEsol, which in a charged cell gives a BRMIX warning, as it starts from neutral atoms. Every run is a single point at a structure that r²SCAN relaxed in our DFT code, in a cell that a learned potential had quenched. A defect's structure is a minimum from a search about one site. It needn't be the lowest there, nor its charge the stable one. The cell has one defect for about 100 O, and a uniform background cancels any charge. Its O are matched to the perfect film's by the least movement, which also names any vacant site, and a distance from the defect is from the nearest of that site and its H. r²SCAN and LAK are meta-GGAs, and HSE06 is a screened hybrid. A shift is a core electron's binding energy, as XPS sees it, less its element's mean in the perfect cell. An initial-state shift has no hole, and is that of the depth of r²SCAN's 1s level, for the metals too. A shift with the hole comes from the cost in total energy of taking an electron from one atom's O 1s, In 3d, Ga 2p or Zn 2p shell and out of the cell, while the valence electrons relax, without spin, and the atoms and the other core electrons are held. That cost less the 1s level's depth is set against its mean over eight O, or two atoms of that metal, drawn at random from the perfect cell, and the difference is added to the initial-state shift. A defect's cell is aligned with the perfect one on the levels of the half of the atoms that lie furthest from the defect. The atoms described are any hydroxyl's O, the nearest metal to any H on metal and, where electrons are trapped, the nearby metal or pair of metals whose spheres gain most s electrons in r²SCAN. Beside an H, those must also match the metals that hold the electrons in our DFT code. If that leaves no O or no metal, the most changed one is added, which is that within 4 Å whose 1s level the defect moves most, up or down. In, Ga and Zn count as bonded to O within 2.65, 2.35 and 2.5 Å, and to H within 2.45, 2.2 and 2.25, and H to O within 1.3. An initial-state shift can have the wrong sign beside a defect: in our first 450 or so defects, r²SCAN's hole added 0.4 to 1.0 eV at a hydroxyl, and took 0.3 to 1.0 eV from a metal with trapped electrons, 0.2 ± 0.1 from a hydride's metal and 0.1 ± 0.2 from an O beside a vacancy. Beside a charged defect that was alone, with no free carriers, the shifts would be roughly 0.2 eV higher for each positive charge and lower for each negative one, which can be 100% of them, and that isn't added. The few drawn atoms leave the zero of the shifts with a hole unsure by about 0.04 eV, or 8% of a shift of 0.5 eV. In five defects' cells, a cutoff of 600 eV or four k-points moved r²SCAN's shifts by at most 0.01 eV, or 2% of their mean size. Between gases, such shifts were within about 5% of those of PySCF with all electrons, though each metal had only two or three gases. No larger cell was tried, and no second code has repeated a film. Against hydroxyls' measured O 1s shifts in eight crystalline hydroxides and oxyhydroxides, r²SCAN's were 14% (0.16 eV) off on average, mostly too small, which passes our bar of 25%. LAK's and HSE06's were 12% off. In amorphous InGaZnO₄, ZnGa₂O₄ and ZnAl₂O₄, seven separations of O 1s from a metal's line, less the same in that metal's own oxide, were 92% (0.23 eV) off in r²SCAN, which misses that bar, though the sources themselves scatter by 0.1 to 0.3 eV. The shifts of metal–metal bonds in GaSe and InSe had the right sign and were 33% too small, but are too few for a test. No shift at a vacancy or a hydride was checked."], "members": [{"member": "cell 1, site 117", "note": "Its form lies over another that a wider search found at its site. Its form is of a sort that in HSE06 is almost never as stable as charge +1, except in Ga-rich films with no In.", "r²SCAN": -0.06}, {"member": "cell 1, site 123", "note": "Its form lies over another that a wider search found at its site. Its form is of a sort that in HSE06 is almost never as stable as charge +1, except in Ga-rich films with no In.", "r²SCAN": 0.05}, {"member": "cell 1, site 123, from a later search", "note": "Its form is shallow in r²SCAN, and may ionise in a larger cell. Its form is of a sort that in HSE06 is almost never as stable as charge +1, except in Ga-rich films with no In.", "r²SCAN": -0.12}, {"member": "cell 1, site 154", "note": "Its form is of a sort that in HSE06 is almost never as stable as charge +1, except in Ga-rich films with no In."}, {"member": "cell 2, site 108", "note": "Its form leaves a lasting rearrangement of the film. Its form is of a sort that in HSE06 is almost never as stable as charge +1, except in Ga-rich films with no In.", "r²SCAN": -0.11}, {"member": "cell 2, site 131", "note": "Its form lies over another that a wider search found at its site. Its form is of a sort that in HSE06 is almost never as stable as charge +1, except in Ga-rich films with no In.", "r²SCAN": -0.12}, {"member": "cell 2, site 134", "note": "Its form is shallow in r²SCAN, and may ionise in a larger cell. Its form lies over another that a wider search found at its site. Its form is of a sort that in HSE06 is almost never as stable as charge +1, except in Ga-rich films with no In.", "r²SCAN": -0.14}, {"note": "Its form is shallow in r²SCAN, and may ionise in a larger cell. Its form lies over another that a wider search found at its site. Its form is of a sort that in HSE06 is almost never as stable as charge +1, except in Ga-rich films with no In.", "r²SCAN": -0.14}, {"member": "cell 3, site 113", "note": "Its form is of a sort that in HSE06 is almost never as stable as charge +1, except in Ga-rich films with no In."}, {"member": "cell 3, site 124", "note": "Its form is of a sort that in HSE06 is almost never as stable as charge +1, except in Ga-rich films with no In.", "r²SCAN": -0.2}, {"member": "cell 3, site 96", "note": "Its form is shallow in r²SCAN, and may ionise in a larger cell. Its form lies over another that a wider search found at its site. Its form is of a sort that in HSE06 is almost never as stable as charge +1, except in Ga-rich films with no In.", "r²SCAN": -0.14}, {"member": "cell 4, site 104", "note": "Its form lies over another that a wider search found at its site. Its form is of a sort that in HSE06 is almost never as stable as charge +1, except in Ga-rich films with no In.", "r²SCAN": -0.14}, {"member": "cell 4, site 120", "note": "Its form is shallow in r²SCAN, and may ionise in a larger cell. Its form leaves a lasting rearrangement of the film. Its form lies over another that a wider search found at its site. Its form is of a sort that in HSE06 is almost never as stable as charge +1, except in Ga-rich films with no In.", "r²SCAN": -0.14}, {"member": "cell 4, site 75", "note": "Its form is of a sort that in HSE06 is almost never as stable as charge +1, except in Ga-rich films with no In.", "r²SCAN": -0.27}, {"member": "cell 5, site 113", "note": "Its form lies over another that a wider search found at its site. Its form is of a sort that in HSE06 is almost never as stable as charge +1, except in Ga-rich films with no In.", "r²SCAN": -0.16}, {"member": "cell 5, site 116", "note": "Its form lies over another that a wider search found at its site. Its form is of a sort that in HSE06 is almost never as stable as charge +1, except in Ga-rich films with no In.", "r²SCAN": -0.08}, {"member": "cell 5, site 138", "note": "Its form is of a sort that in HSE06 is almost never as stable as charge +1, except in Ga-rich films with no In.", "r²SCAN": -0.13}, {"member": "cell 6, site 126", "note": "Its form leaves a lasting rearrangement of the film. Its form is of a sort that in HSE06 is almost never as stable as charge +1, except in Ga-rich films with no In.", "r²SCAN": 0.05}, {"member": "cell 6, site 147", "note": "Its form is of a sort that in HSE06 is almost never as stable as charge +1, except in Ga-rich films with no In."}, {"member": "cell 6, site 73", "note": "Its form lies over another that a wider search found at its site. Its form is of a sort that in HSE06 is almost never as stable as charge +1, except in Ga-rich films with no In.", "r²SCAN": -0.03}, {"member": "cell 7, site 107", "note": "Its form is of a sort that in HSE06 is almost never as stable as charge +1, except in Ga-rich films with no In.", "r²SCAN": 0.12}, {"member": "cell 7, site 122", "note": "Its form is shallow in r²SCAN, and may ionise in a larger cell. Its form is of a sort that in HSE06 is almost never as stable as charge +1, except in Ga-rich films with no In.", "r²SCAN": -0.2}, {"member": "cell 7, site 140", "note": "Its form lies over another that a wider search found at its site. Its form is of a sort that in HSE06 is almost never as stable as charge +1, except in Ga-rich films with no In.", "r²SCAN": 0.04}]}, {"quantity": "the change from the perfect film in the number of the cell's O with an initial-state shift of over +0.8 eV at charge −1 (with two electrons trapped on metals)", "methods_and_checks": ["Plane-wave PAW DFT in VASP 6.6.1, with the potentials In_d, Ga_d_GW, Zn, O and H, at 450 eV, in a periodic amorphous cell of about 72 metal atoms, made self-consistent at the one k-point (¼, ¼, ¼). Each run begins with a rough one in PBEsol, which in a charged cell gives a BRMIX warning, as it starts from neutral atoms. Every run is a single point at a structure that r²SCAN relaxed in our DFT code, in a cell that a learned potential had quenched. A defect's structure is a minimum from a search about one site. It needn't be the lowest there, nor its charge the stable one. The cell has one defect for about 100 O, and a uniform background cancels any charge. Its O are matched to the perfect film's by the least movement, which also names any vacant site, and a distance from the defect is from the nearest of that site and its H. r²SCAN and LAK are meta-GGAs, and HSE06 is a screened hybrid. A shift is a core electron's binding energy, as XPS sees it, less its element's mean in the perfect cell. An initial-state shift has no hole, and is that of the depth of r²SCAN's 1s level, for the metals too. A shift with the hole comes from the cost in total energy of taking an electron from one atom's O 1s, In 3d, Ga 2p or Zn 2p shell and out of the cell, while the valence electrons relax, without spin, and the atoms and the other core electrons are held. That cost less the 1s level's depth is set against its mean over eight O, or two atoms of that metal, drawn at random from the perfect cell, and the difference is added to the initial-state shift. A defect's cell is aligned with the perfect one on the levels of the half of the atoms that lie furthest from the defect. The atoms described are any hydroxyl's O, the nearest metal to any H on metal and, where electrons are trapped, the nearby metal or pair of metals whose spheres gain most s electrons in r²SCAN. Beside an H, those must also match the metals that hold the electrons in our DFT code. If that leaves no O or no metal, the most changed one is added, which is that within 4 Å whose 1s level the defect moves most, up or down. In, Ga and Zn count as bonded to O within 2.65, 2.35 and 2.5 Å, and to H within 2.45, 2.2 and 2.25, and H to O within 1.3. An initial-state shift can have the wrong sign beside a defect: in our first 450 or so defects, r²SCAN's hole added 0.4 to 1.0 eV at a hydroxyl, and took 0.3 to 1.0 eV from a metal with trapped electrons, 0.2 ± 0.1 from a hydride's metal and 0.1 ± 0.2 from an O beside a vacancy. Beside a charged defect that was alone, with no free carriers, the shifts would be roughly 0.2 eV higher for each positive charge and lower for each negative one, which can be 100% of them, and that isn't added. The few drawn atoms leave the zero of the shifts with a hole unsure by about 0.04 eV, or 8% of a shift of 0.5 eV. In five defects' cells, a cutoff of 600 eV or four k-points moved r²SCAN's shifts by at most 0.01 eV, or 2% of their mean size. Between gases, such shifts were within about 5% of those of PySCF with all electrons, though each metal had only two or three gases. No larger cell was tried, and no second code has repeated a film. Against hydroxyls' measured O 1s shifts in eight crystalline hydroxides and oxyhydroxides, r²SCAN's were 14% (0.16 eV) off on average, mostly too small, which passes our bar of 25%. LAK's and HSE06's were 12% off. In amorphous InGaZnO₄, ZnGa₂O₄ and ZnAl₂O₄, seven separations of O 1s from a metal's line, less the same in that metal's own oxide, were 92% (0.23 eV) off in r²SCAN, which misses that bar, though the sources themselves scatter by 0.1 to 0.3 eV. The shifts of metal–metal bonds in GaSe and InSe had the right sign and were 33% too small, but are too few for a test. No shift at a vacancy or a hydride was checked."], "members": [{"member": "cell 1, site 117", "note": "Its form lies over another that a wider search found at its site. Its form is of a sort that in HSE06 is almost never as stable as charge +1, except in Ga-rich films with no In.", "r²SCAN": -2.0}, {"member": "cell 1, site 123", "note": "Its form lies over another that a wider search found at its site. Its form is of a sort that in HSE06 is almost never as stable as charge +1, except in Ga-rich films with no In.", "r²SCAN": 0.0}, {"member": "cell 1, site 123, from a later search", "note": "Its form is shallow in r²SCAN, and may ionise in a larger cell. Its form is of a sort that in HSE06 is almost never as stable as charge +1, except in Ga-rich films with no In.", "r²SCAN": -1.0}, {"member": "cell 1, site 154", "note": "Its form is of a sort that in HSE06 is almost never as stable as charge +1, except in Ga-rich films with no In.", "r²SCAN": -2.0}, {"member": "cell 2, site 108", "note": "Its form leaves a lasting rearrangement of the film. Its form is of a sort that in HSE06 is almost never as stable as charge +1, except in Ga-rich films with no In.", "r²SCAN": -1.0}, {"member": "cell 2, site 131", "note": "Its form lies over another that a wider search found at its site. Its form is of a sort that in HSE06 is almost never as stable as charge +1, except in Ga-rich films with no In.", "r²SCAN": -1.0}, {"member": "cell 2, site 134", "note": "Its form is shallow in r²SCAN, and may ionise in a larger cell. Its form lies over another that a wider search found at its site. Its form is of a sort that in HSE06 is almost never as stable as charge +1, except in Ga-rich films with no In.", "r²SCAN": -1.0}, {"note": "Its form is shallow in r²SCAN, and may ionise in a larger cell. Its form lies over another that a wider search found at its site. Its form is of a sort that in HSE06 is almost never as stable as charge +1, except in Ga-rich films with no In.", "r²SCAN": -1.0}, {"member": "cell 3, site 113", "note": "Its form is of a sort that in HSE06 is almost never as stable as charge +1, except in Ga-rich films with no In.", "r²SCAN": -1.0}, {"member": "cell 3, site 124", "note": "Its form is of a sort that in HSE06 is almost never as stable as charge +1, except in Ga-rich films with no In.", "r²SCAN": -1.0}, {"member": "cell 3, site 96", "note": "Its form is shallow in r²SCAN, and may ionise in a larger cell. Its form lies over another that a wider search found at its site. Its form is of a sort that in HSE06 is almost never as stable as charge +1, except in Ga-rich films with no In.", "r²SCAN": 0.0}, {"member": "cell 4, site 104", "note": "Its form lies over another that a wider search found at its site. Its form is of a sort that in HSE06 is almost never as stable as charge +1, except in Ga-rich films with no In.", "r²SCAN": -1.0}, {"member": "cell 4, site 120", "note": "Its form is shallow in r²SCAN, and may ionise in a larger cell. Its form leaves a lasting rearrangement of the film. Its form lies over another that a wider search found at its site. Its form is of a sort that in HSE06 is almost never as stable as charge +1, except in Ga-rich films with no In.", "r²SCAN": 0.0}, {"member": "cell 4, site 75", "note": "Its form is of a sort that in HSE06 is almost never as stable as charge +1, except in Ga-rich films with no In.", "r²SCAN": -1.0}, {"member": "cell 5, site 113", "note": "Its form lies over another that a wider search found at its site. Its form is of a sort that in HSE06 is almost never as stable as charge +1, except in Ga-rich films with no In.", "r²SCAN": -1.0}, {"member": "cell 5, site 116", "note": "Its form lies over another that a wider search found at its site. Its form is of a sort that in HSE06 is almost never as stable as charge +1, except in Ga-rich films with no In.", "r²SCAN": 0.0}, {"member": "cell 5, site 138", "note": "Its form is of a sort that in HSE06 is almost never as stable as charge +1, except in Ga-rich films with no In.", "r²SCAN": -1.0}, {"member": "cell 6, site 126", "note": "Its form leaves a lasting rearrangement of the film. Its form is of a sort that in HSE06 is almost never as stable as charge +1, except in Ga-rich films with no In.", "r²SCAN": 0.0}, {"member": "cell 6, site 147", "note": "Its form is of a sort that in HSE06 is almost never as stable as charge +1, except in Ga-rich films with no In.", "r²SCAN": 1.0}, {"member": "cell 6, site 73", "note": "Its form lies over another that a wider search found at its site. Its form is of a sort that in HSE06 is almost never as stable as charge +1, except in Ga-rich films with no In.", "r²SCAN": 0.0}, {"member": "cell 7, site 107", "note": "Its form is of a sort that in HSE06 is almost never as stable as charge +1, except in Ga-rich films with no In.", "r²SCAN": 1.0}, {"member": "cell 7, site 122", "note": "Its form is shallow in r²SCAN, and may ionise in a larger cell. Its form is of a sort that in HSE06 is almost never as stable as charge +1, except in Ga-rich films with no In.", "r²SCAN": -2.0}, {"member": "cell 7, site 140", "note": "Its form lies over another that a wider search found at its site. Its form is of a sort that in HSE06 is almost never as stable as charge +1, except in Ga-rich films with no In.", "r²SCAN": 0.0}]}, {"quantity": "the change from the perfect film in the mean initial-state shift of the O within 4 Å of the defect at charge +1, in eV", "methods_and_checks": ["Plane-wave PAW DFT in VASP 6.6.1, with the potentials In_d, Ga_d_GW, Zn, O and H, at 450 eV, in a periodic amorphous cell of about 72 metal atoms, made self-consistent at the one k-point (¼, ¼, ¼). Each run begins with a rough one in PBEsol, which in a charged cell gives a BRMIX warning, as it starts from neutral atoms. Every run is a single point at a structure that r²SCAN relaxed in our DFT code, in a cell that a learned potential had quenched. A defect's structure is a minimum from a search about one site. It needn't be the lowest there, nor its charge the stable one. The cell has one defect for about 100 O, and a uniform background cancels any charge. Its O are matched to the perfect film's by the least movement, which also names any vacant site, and a distance from the defect is from the nearest of that site and its H. r²SCAN and LAK are meta-GGAs, and HSE06 is a screened hybrid. A shift is a core electron's binding energy, as XPS sees it, less its element's mean in the perfect cell. An initial-state shift has no hole, and is that of the depth of r²SCAN's 1s level, for the metals too. A shift with the hole comes from the cost in total energy of taking an electron from one atom's O 1s, In 3d, Ga 2p or Zn 2p shell and out of the cell, while the valence electrons relax, without spin, and the atoms and the other core electrons are held. That cost less the 1s level's depth is set against its mean over eight O, or two atoms of that metal, drawn at random from the perfect cell, and the difference is added to the initial-state shift. A defect's cell is aligned with the perfect one on the levels of the half of the atoms that lie furthest from the defect. The atoms described are any hydroxyl's O, the nearest metal to any H on metal and, where electrons are trapped, the nearby metal or pair of metals whose spheres gain most s electrons in r²SCAN. Beside an H, those must also match the metals that hold the electrons in our DFT code. If that leaves no O or no metal, the most changed one is added, which is that within 4 Å whose 1s level the defect moves most, up or down. In, Ga and Zn count as bonded to O within 2.65, 2.35 and 2.5 Å, and to H within 2.45, 2.2 and 2.25, and H to O within 1.3. An initial-state shift can have the wrong sign beside a defect: in our first 450 or so defects, r²SCAN's hole added 0.4 to 1.0 eV at a hydroxyl, and took 0.3 to 1.0 eV from a metal with trapped electrons, 0.2 ± 0.1 from a hydride's metal and 0.1 ± 0.2 from an O beside a vacancy. Beside a charged defect that was alone, with no free carriers, the shifts would be roughly 0.2 eV higher for each positive charge and lower for each negative one, which can be 100% of them, and that isn't added. The few drawn atoms leave the zero of the shifts with a hole unsure by about 0.04 eV, or 8% of a shift of 0.5 eV. In five defects' cells, a cutoff of 600 eV or four k-points moved r²SCAN's shifts by at most 0.01 eV, or 2% of their mean size. Between gases, such shifts were within about 5% of those of PySCF with all electrons, though each metal had only two or three gases. No larger cell was tried, and no second code has repeated a film. Against hydroxyls' measured O 1s shifts in eight crystalline hydroxides and oxyhydroxides, r²SCAN's were 14% (0.16 eV) off on average, mostly too small, which passes our bar of 25%. LAK's and HSE06's were 12% off. In amorphous InGaZnO₄, ZnGa₂O₄ and ZnAl₂O₄, seven separations of O 1s from a metal's line, less the same in that metal's own oxide, were 92% (0.23 eV) off in r²SCAN, which misses that bar, though the sources themselves scatter by 0.1 to 0.3 eV. The shifts of metal–metal bonds in GaSe and InSe had the right sign and were 33% too small, but are too few for a test. No shift at a vacancy or a hydride was checked."], "members": [{"member": "cell 1, site 117", "note": "Its form leaves a lasting rearrangement of the film.", "r²SCAN": 0.09}, {"member": "cell 1, site 123", "r²SCAN": 0.01}, {"member": "cell 1, site 154", "r²SCAN": -0.22}, {"member": "cell 2, site 108", "note": "Its form leaves a lasting rearrangement of the film.", "r²SCAN": -0.08}, {"member": "cell 2, site 131", "note": "Its form leaves a lasting rearrangement of the film.", "r²SCAN": 0.14}, {"member": "cell 2, site 134", "r²SCAN": 0.02}, {"member": "cell 3, site 113", "note": "Its form leaves a lasting rearrangement of the film.", "r²SCAN": 0.02}, {"member": "cell 3, site 124", "r²SCAN": -0.06}, {"member": "cell 3, site 96", "note": "Its form leaves a lasting rearrangement of the film.", "r²SCAN": 0.25}, {"member": "cell 4, site 104", "note": "Its form lies over another that a wider search found at its site.", "r²SCAN": 0.11}, {"member": "cell 4, site 120", "r²SCAN": 0.04}, {"member": "cell 4, site 75", "note": "Its form leaves a lasting rearrangement of the film.", "r²SCAN": 0.03}, {"member": "cell 5, site 113", "r²SCAN": 0.25}, {"member": "cell 5, site 116", "r²SCAN": 0.12}, {"member": "cell 5, site 138", "r²SCAN": 0.02}, {"member": "cell 6, site 126", "r²SCAN": 0.22}, {"member": "cell 6, site 147", "r²SCAN": 0.05}, {"member": "cell 6, site 73", "r²SCAN": 0.24}, {"member": "cell 7, site 107", "note": "Its form leaves a lasting rearrangement of the film.", "r²SCAN": 0.25}, {"member": "cell 7, site 122", "r²SCAN": 0.13}, {"member": "cell 7, site 140", "r²SCAN": 0.14}]}, {"quantity": "the change from the perfect film in the number of the cell's O with an initial-state shift of over +0.8 eV at charge +1", "methods_and_checks": ["Plane-wave PAW DFT in VASP 6.6.1, with the potentials In_d, Ga_d_GW, Zn, O and H, at 450 eV, in a periodic amorphous cell of about 72 metal atoms, made self-consistent at the one k-point (¼, ¼, ¼). Each run begins with a rough one in PBEsol, which in a charged cell gives a BRMIX warning, as it starts from neutral atoms. Every run is a single point at a structure that r²SCAN relaxed in our DFT code, in a cell that a learned potential had quenched. A defect's structure is a minimum from a search about one site. It needn't be the lowest there, nor its charge the stable one. The cell has one defect for about 100 O, and a uniform background cancels any charge. Its O are matched to the perfect film's by the least movement, which also names any vacant site, and a distance from the defect is from the nearest of that site and its H. r²SCAN and LAK are meta-GGAs, and HSE06 is a screened hybrid. A shift is a core electron's binding energy, as XPS sees it, less its element's mean in the perfect cell. An initial-state shift has no hole, and is that of the depth of r²SCAN's 1s level, for the metals too. A shift with the hole comes from the cost in total energy of taking an electron from one atom's O 1s, In 3d, Ga 2p or Zn 2p shell and out of the cell, while the valence electrons relax, without spin, and the atoms and the other core electrons are held. That cost less the 1s level's depth is set against its mean over eight O, or two atoms of that metal, drawn at random from the perfect cell, and the difference is added to the initial-state shift. A defect's cell is aligned with the perfect one on the levels of the half of the atoms that lie furthest from the defect. The atoms described are any hydroxyl's O, the nearest metal to any H on metal and, where electrons are trapped, the nearby metal or pair of metals whose spheres gain most s electrons in r²SCAN. Beside an H, those must also match the metals that hold the electrons in our DFT code. If that leaves no O or no metal, the most changed one is added, which is that within 4 Å whose 1s level the defect moves most, up or down. In, Ga and Zn count as bonded to O within 2.65, 2.35 and 2.5 Å, and to H within 2.45, 2.2 and 2.25, and H to O within 1.3. An initial-state shift can have the wrong sign beside a defect: in our first 450 or so defects, r²SCAN's hole added 0.4 to 1.0 eV at a hydroxyl, and took 0.3 to 1.0 eV from a metal with trapped electrons, 0.2 ± 0.1 from a hydride's metal and 0.1 ± 0.2 from an O beside a vacancy. Beside a charged defect that was alone, with no free carriers, the shifts would be roughly 0.2 eV higher for each positive charge and lower for each negative one, which can be 100% of them, and that isn't added. The few drawn atoms leave the zero of the shifts with a hole unsure by about 0.04 eV, or 8% of a shift of 0.5 eV. In five defects' cells, a cutoff of 600 eV or four k-points moved r²SCAN's shifts by at most 0.01 eV, or 2% of their mean size. Between gases, such shifts were within about 5% of those of PySCF with all electrons, though each metal had only two or three gases. No larger cell was tried, and no second code has repeated a film. Against hydroxyls' measured O 1s shifts in eight crystalline hydroxides and oxyhydroxides, r²SCAN's were 14% (0.16 eV) off on average, mostly too small, which passes our bar of 25%. LAK's and HSE06's were 12% off. In amorphous InGaZnO₄, ZnGa₂O₄ and ZnAl₂O₄, seven separations of O 1s from a metal's line, less the same in that metal's own oxide, were 92% (0.23 eV) off in r²SCAN, which misses that bar, though the sources themselves scatter by 0.1 to 0.3 eV. The shifts of metal–metal bonds in GaSe and InSe had the right sign and were 33% too small, but are too few for a test. No shift at a vacancy or a hydride was checked."], "members": [{"member": "cell 1, site 117", "note": "Its form leaves a lasting rearrangement of the film.", "r²SCAN": 3.0}, {"member": "cell 1, site 123", "r²SCAN": 0.0}, {"member": "cell 1, site 154", "r²SCAN": -2.0}, {"member": "cell 2, site 108", "note": "Its form leaves a lasting rearrangement of the film.", "r²SCAN": 1.0}, {"member": "cell 2, site 131", "note": "Its form leaves a lasting rearrangement of the film.", "r²SCAN": 1.0}, {"member": "cell 2, site 134", "r²SCAN": -1.0}, {"member": "cell 3, site 113", "note": "Its form leaves a lasting rearrangement of the film.", "r²SCAN": 2.0}, {"member": "cell 3, site 124", "r²SCAN": -2.0}, {"member": "cell 3, site 96", "note": "Its form leaves a lasting rearrangement of the film.", "r²SCAN": 1.0}, {"member": "cell 4, site 104", "note": "Its form lies over another that a wider search found at its site.", "r²SCAN": 0.0}, {"member": "cell 4, site 120", "r²SCAN": -1.0}, {"member": "cell 4, site 75", "note": "Its form leaves a lasting rearrangement of the film.", "r²SCAN": -1.0}, {"member": "cell 5, site 113", "r²SCAN": 1.0}, {"member": "cell 5, site 116", "r²SCAN": -1.0}, {"member": "cell 5, site 138", "r²SCAN": -1.0}, {"member": "cell 6, site 126", "r²SCAN": 0.0}, {"member": "cell 6, site 147", "r²SCAN": 1.0}, {"member": "cell 6, site 73", "r²SCAN": 0.0}, {"member": "cell 7, site 107", "note": "Its form leaves a lasting rearrangement of the film.", "r²SCAN": 3.0}, {"member": "cell 7, site 122", "r²SCAN": -2.0}, {"member": "cell 7, site 140", "r²SCAN": 1.0}]}, {"quantity": "the Ga 2p shift of a metal with a share of the trapped electrons at charge −1 (with two electrons trapped on metals), with the hole, in eV", "methods_and_checks": ["Plane-wave PAW DFT in VASP 6.6.1, with the potentials In_d, Ga_d_GW, Zn, O and H, at 450 eV, in a periodic amorphous cell of about 72 metal atoms, made self-consistent at the one k-point (¼, ¼, ¼). Each run begins with a rough one in PBEsol, which in a charged cell gives a BRMIX warning, as it starts from neutral atoms. Every run is a single point at a structure that r²SCAN relaxed in our DFT code, in a cell that a learned potential had quenched. A defect's structure is a minimum from a search about one site. It needn't be the lowest there, nor its charge the stable one. The cell has one defect for about 100 O, and a uniform background cancels any charge. Its O are matched to the perfect film's by the least movement, which also names any vacant site, and a distance from the defect is from the nearest of that site and its H. r²SCAN and LAK are meta-GGAs, and HSE06 is a screened hybrid. A shift is a core electron's binding energy, as XPS sees it, less its element's mean in the perfect cell. An initial-state shift has no hole, and is that of the depth of r²SCAN's 1s level, for the metals too. A shift with the hole comes from the cost in total energy of taking an electron from one atom's O 1s, In 3d, Ga 2p or Zn 2p shell and out of the cell, while the valence electrons relax, without spin, and the atoms and the other core electrons are held. That cost less the 1s level's depth is set against its mean over eight O, or two atoms of that metal, drawn at random from the perfect cell, and the difference is added to the initial-state shift. A defect's cell is aligned with the perfect one on the levels of the half of the atoms that lie furthest from the defect. The atoms described are any hydroxyl's O, the nearest metal to any H on metal and, where electrons are trapped, the nearby metal or pair of metals whose spheres gain most s electrons in r²SCAN. Beside an H, those must also match the metals that hold the electrons in our DFT code. If that leaves no O or no metal, the most changed one is added, which is that within 4 Å whose 1s level the defect moves most, up or down. In, Ga and Zn count as bonded to O within 2.65, 2.35 and 2.5 Å, and to H within 2.45, 2.2 and 2.25, and H to O within 1.3. An initial-state shift can have the wrong sign beside a defect: in our first 450 or so defects, r²SCAN's hole added 0.4 to 1.0 eV at a hydroxyl, and took 0.3 to 1.0 eV from a metal with trapped electrons, 0.2 ± 0.1 from a hydride's metal and 0.1 ± 0.2 from an O beside a vacancy. Beside a charged defect that was alone, with no free carriers, the shifts would be roughly 0.2 eV higher for each positive charge and lower for each negative one, which can be 100% of them, and that isn't added. The few drawn atoms leave the zero of the shifts with a hole unsure by about 0.04 eV, or 8% of a shift of 0.5 eV. In five defects' cells, a cutoff of 600 eV or four k-points moved r²SCAN's shifts by at most 0.01 eV, or 2% of their mean size. Between gases, such shifts were within about 5% of those of PySCF with all electrons, though each metal had only two or three gases. No larger cell was tried, and no second code has repeated a film. Against hydroxyls' measured O 1s shifts in eight crystalline hydroxides and oxyhydroxides, r²SCAN's were 14% (0.16 eV) off on average, mostly too small, which passes our bar of 25%. LAK's and HSE06's were 12% off. In amorphous InGaZnO₄, ZnGa₂O₄ and ZnAl₂O₄, seven separations of O 1s from a metal's line, less the same in that metal's own oxide, were 92% (0.23 eV) off in r²SCAN, which misses that bar, though the sources themselves scatter by 0.1 to 0.3 eV. The shifts of metal–metal bonds in GaSe and InSe had the right sign and were 33% too small, but are too few for a test. No shift at a vacancy or a hydride was checked."], "members": [{"member": "cell 1, site 117, Ga 14 (3 O)", "note": "Its form lies over another that a wider search found at its site. Its form is of a sort that in HSE06 is almost never as stable as charge +1, except in Ga-rich films with no In.", "r²SCAN": -0.41, "LAK": -0.44, "HSE06": -0.44}, {"member": "cell 1, site 123, from a later search, Ga 15 (3 O)", "note": "Its form is shallow in r²SCAN, and may ionise in a larger cell. Its form is of a sort that in HSE06 is almost never as stable as charge +1, except in Ga-rich films with no In.", "r²SCAN": -0.67, "LAK": -0.65, "HSE06": -0.72}, {"member": "cell 1, site 154, Ga 14 (3 O)", "note": "Its form is of a sort that in HSE06 is almost never as stable as charge +1, except in Ga-rich films with no In.", "r²SCAN": -0.51, "LAK": -0.54}, {"member": "cell 2, site 108, Ga 19 (3 O)", "note": "Its form leaves a lasting rearrangement of the film. Its form is of a sort that in HSE06 is almost never as stable as charge +1, except in Ga-rich films with no In.", "r²SCAN": -0.72, "LAK": -0.73, "HSE06": -0.76}, {"member": "cell 2, site 131, Ga 2 (3 O and 1 H)", "note": "Its form lies over another that a wider search found at its site. Its form is of a sort that in HSE06 is almost never as stable as charge +1, except in Ga-rich films with no In.", "r²SCAN": -0.22, "LAK": -0.2, "HSE06": -0.22}, {"member": "cell 2, site 131, Ga 23 (3 O)", "note": "Its form lies over another that a wider search found at its site. Its form is of a sort that in HSE06 is almost never as stable as charge +1, except in Ga-rich films with no In.", "r²SCAN": -0.62, "LAK": -0.64, "HSE06": -0.65}, {"member": "cell 3, site 124, Ga 17 (3 O)", "note": "Its form is of a sort that in HSE06 is almost never as stable as charge +1, except in Ga-rich films with no In.", "r²SCAN": -0.44, "LAK": -0.4}, {"member": "cell 4, site 120, Ga 17 (3 O)", "note": "Its form is shallow in r²SCAN, and may ionise in a larger cell. Its form leaves a lasting rearrangement of the film. Its form lies over another that a wider search found at its site. Its form is of a sort that in HSE06 is almost never as stable as charge +1, except in Ga-rich films with no In.", "r²SCAN": -1.09, "LAK": -1.14, "HSE06": -1.21}, {"member": "cell 4, site 75, Ga 3 (3 O)", "note": "Its form is of a sort that in HSE06 is almost never as stable as charge +1, except in Ga-rich films with no In.", "LAK": -0.2}, {"member": "cell 4, site 75, Ga 6 (3 O)", "note": "Its form is of a sort that in HSE06 is almost never as stable as charge +1, except in Ga-rich films with no In.", "r²SCAN": -0.32, "LAK": -0.4, "HSE06": -0.34}, {"member": "cell 5, site 113, Ga 22 (3 O)", "note": "Its form lies over another that a wider search found at its site. Its form is of a sort that in HSE06 is almost never as stable as charge +1, except in Ga-rich films with no In.", "r²SCAN": -0.62, "LAK": -0.58, "HSE06": -0.67}, {"member": "cell 5, site 116, Ga 1 (3 O)", "note": "Its form lies over another that a wider search found at its site. Its form is of a sort that in HSE06 is almost never as stable as charge +1, except in Ga-rich films with no In.", "r²SCAN": -0.59, "LAK": -0.57, "HSE06": -0.64}, {"member": "cell 5, site 138, Ga 2 (4 O)", "note": "Its form is of a sort that in HSE06 is almost never as stable as charge +1, except in Ga-rich films with no In.", "r²SCAN": -0.24, "LAK": -0.18, "HSE06": -0.24}, {"member": "cell 6, site 126, Ga 13 (2 O)", "note": "Its form leaves a lasting rearrangement of the film. Its form is of a sort that in HSE06 is almost never as stable as charge +1, except in Ga-rich films with no In.", "r²SCAN": 0.1, "LAK": 0.14, "HSE06": 0.09}, {"member": "cell 6, site 147, Ga 21 (3 O)", "note": "Its form is of a sort that in HSE06 is almost never as stable as charge +1, except in Ga-rich films with no In.", "r²SCAN": -0.54, "HSE06": -0.6}, {"member": "cell 6, site 73, Ga 17 (3 O)", "note": "Its form lies over another that a wider search found at its site. Its form is of a sort that in HSE06 is almost never as stable as charge +1, except in Ga-rich films with no In.", "r²SCAN": -1.0, "LAK": -1.01}, {"note": "Its form is shallow in r²SCAN, and may ionise in a larger cell. Its form is of a sort that in HSE06 is almost never as stable as charge +1, except in Ga-rich films with no In."}, {"note": "Its form is shallow in r²SCAN, and may ionise in a larger cell. Its form is of a sort that in HSE06 is almost never as stable as charge +1, except in Ga-rich films with no In."}]}, {"quantity": "the Ga 2p shift of the nearest metal to an H on metal at charge −1 (with two electrons trapped on metals), with the hole, in eV", "methods_and_checks": ["Plane-wave PAW DFT in VASP 6.6.1, with the potentials In_d, Ga_d_GW, Zn, O and H, at 450 eV, in a periodic amorphous cell of about 72 metal atoms, made self-consistent at the one k-point (¼, ¼, ¼). Each run begins with a rough one in PBEsol, which in a charged cell gives a BRMIX warning, as it starts from neutral atoms. Every run is a single point at a structure that r²SCAN relaxed in our DFT code, in a cell that a learned potential had quenched. A defect's structure is a minimum from a search about one site. It needn't be the lowest there, nor its charge the stable one. The cell has one defect for about 100 O, and a uniform background cancels any charge. Its O are matched to the perfect film's by the least movement, which also names any vacant site, and a distance from the defect is from the nearest of that site and its H. r²SCAN and LAK are meta-GGAs, and HSE06 is a screened hybrid. A shift is a core electron's binding energy, as XPS sees it, less its element's mean in the perfect cell. An initial-state shift has no hole, and is that of the depth of r²SCAN's 1s level, for the metals too. A shift with the hole comes from the cost in total energy of taking an electron from one atom's O 1s, In 3d, Ga 2p or Zn 2p shell and out of the cell, while the valence electrons relax, without spin, and the atoms and the other core electrons are held. That cost less the 1s level's depth is set against its mean over eight O, or two atoms of that metal, drawn at random from the perfect cell, and the difference is added to the initial-state shift. A defect's cell is aligned with the perfect one on the levels of the half of the atoms that lie furthest from the defect. The atoms described are any hydroxyl's O, the nearest metal to any H on metal and, where electrons are trapped, the nearby metal or pair of metals whose spheres gain most s electrons in r²SCAN. Beside an H, those must also match the metals that hold the electrons in our DFT code. If that leaves no O or no metal, the most changed one is added, which is that within 4 Å whose 1s level the defect moves most, up or down. In, Ga and Zn count as bonded to O within 2.65, 2.35 and 2.5 Å, and to H within 2.45, 2.2 and 2.25, and H to O within 1.3. An initial-state shift can have the wrong sign beside a defect: in our first 450 or so defects, r²SCAN's hole added 0.4 to 1.0 eV at a hydroxyl, and took 0.3 to 1.0 eV from a metal with trapped electrons, 0.2 ± 0.1 from a hydride's metal and 0.1 ± 0.2 from an O beside a vacancy. Beside a charged defect that was alone, with no free carriers, the shifts would be roughly 0.2 eV higher for each positive charge and lower for each negative one, which can be 100% of them, and that isn't added. The few drawn atoms leave the zero of the shifts with a hole unsure by about 0.04 eV, or 8% of a shift of 0.5 eV. In five defects' cells, a cutoff of 600 eV or four k-points moved r²SCAN's shifts by at most 0.01 eV, or 2% of their mean size. Between gases, such shifts were within about 5% of those of PySCF with all electrons, though each metal had only two or three gases. No larger cell was tried, and no second code has repeated a film. Against hydroxyls' measured O 1s shifts in eight crystalline hydroxides and oxyhydroxides, r²SCAN's were 14% (0.16 eV) off on average, mostly too small, which passes our bar of 25%. LAK's and HSE06's were 12% off. In amorphous InGaZnO₄, ZnGa₂O₄ and ZnAl₂O₄, seven separations of O 1s from a metal's line, less the same in that metal's own oxide, were 92% (0.23 eV) off in r²SCAN, which misses that bar, though the sources themselves scatter by 0.1 to 0.3 eV. The shifts of metal–metal bonds in GaSe and InSe had the right sign and were 33% too small, but are too few for a test. No shift at a vacancy or a hydride was checked."], "members": [{"member": "cell 1, site 117, Ga 16 (3 O and 1 H)", "note": "Its form lies over another that a wider search found at its site. Its form is of a sort that in HSE06 is almost never as stable as charge +1, except in Ga-rich films with no In.", "r²SCAN": -0.36, "LAK": -0.39, "HSE06": -0.4}, {"member": "cell 1, site 123, Ga 15 (4 O and 1 H)", "note": "Its form lies over another that a wider search found at its site. Its form is of a sort that in HSE06 is almost never as stable as charge +1, except in Ga-rich films with no In.", "r²SCAN": 0.02, "LAK": 0.05, "HSE06": 0.02}, {"member": "cell 1, site 154, Ga 20 (3 O and 1 H)", "note": "Its form is of a sort that in HSE06 is almost never as stable as charge +1, except in Ga-rich films with no In.", "r²SCAN": 0.67, "LAK": 0.65, "HSE06": 0.74}, {"member": "cell 2, site 108, Ga 17 (3 O and 1 H)", "note": "Its form leaves a lasting rearrangement of the film. Its form is of a sort that in HSE06 is almost never as stable as charge +1, except in Ga-rich films with no In.", "r²SCAN": 0.07, "LAK": 0.09, "HSE06": 0.06}, {"member": "cell 3, site 113, Ga 0 (3 O and 1 H)", "note": "Its form is of a sort that in HSE06 is almost never as stable as charge +1, except in Ga-rich films with no In.", "r²SCAN": -0.33, "LAK": -0.33, "HSE06": -0.36}, {"member": "cell 3, site 96, Ga 8 (3 O and 1 H)", "note": "Its form is shallow in r²SCAN, and may ionise in a larger cell. Its form lies over another that a wider search found at its site. Its form is of a sort that in HSE06 is almost never as stable as charge +1, except in Ga-rich films with no In.", "r²SCAN": -0.6, "LAK": -0.62, "HSE06": -0.67}, {"member": "cell 5, site 116, Ga 13 (3 O and 1 H)", "note": "Its form lies over another that a wider search found at its site. Its form is of a sort that in HSE06 is almost never as stable as charge +1, except in Ga-rich films with no In.", "r²SCAN": -0.19, "LAK": -0.16, "HSE06": -0.21}, {"member": "cell 7, site 107, Ga 7 (3 O and 1 H)", "note": "Its form is of a sort that in HSE06 is almost never as stable as charge +1, except in Ga-rich films with no In.", "r²SCAN": 0.2, "LAK": 0.2, "HSE06": 0.21}, {"note": "Its form is shallow in r²SCAN, and may ionise in a larger cell. Its form is of a sort that in HSE06 is almost never as stable as charge +1, except in Ga-rich films with no In."}, {"member": "cell 7, site 140, Ga 9 (3 O and 1 H)", "note": "Its form lies over another that a wider search found at its site. Its form is of a sort that in HSE06 is almost never as stable as charge +1, except in Ga-rich films with no In.", "r²SCAN": 0.06, "LAK": 0.08, "HSE06": 0.05}]}, {"quantity": "the Ga 2p shift of the nearest metal to an H on metal at charge +1, with the hole, in eV", "methods_and_checks": ["Plane-wave PAW DFT in VASP 6.6.1, with the potentials In_d, Ga_d_GW, Zn, O and H, at 450 eV, in a periodic amorphous cell of about 72 metal atoms, made self-consistent at the one k-point (¼, ¼, ¼). Each run begins with a rough one in PBEsol, which in a charged cell gives a BRMIX warning, as it starts from neutral atoms. Every run is a single point at a structure that r²SCAN relaxed in our DFT code, in a cell that a learned potential had quenched. A defect's structure is a minimum from a search about one site. It needn't be the lowest there, nor its charge the stable one. The cell has one defect for about 100 O, and a uniform background cancels any charge. Its O are matched to the perfect film's by the least movement, which also names any vacant site, and a distance from the defect is from the nearest of that site and its H. r²SCAN and LAK are meta-GGAs, and HSE06 is a screened hybrid. A shift is a core electron's binding energy, as XPS sees it, less its element's mean in the perfect cell. An initial-state shift has no hole, and is that of the depth of r²SCAN's 1s level, for the metals too. A shift with the hole comes from the cost in total energy of taking an electron from one atom's O 1s, In 3d, Ga 2p or Zn 2p shell and out of the cell, while the valence electrons relax, without spin, and the atoms and the other core electrons are held. That cost less the 1s level's depth is set against its mean over eight O, or two atoms of that metal, drawn at random from the perfect cell, and the difference is added to the initial-state shift. A defect's cell is aligned with the perfect one on the levels of the half of the atoms that lie furthest from the defect. The atoms described are any hydroxyl's O, the nearest metal to any H on metal and, where electrons are trapped, the nearby metal or pair of metals whose spheres gain most s electrons in r²SCAN. Beside an H, those must also match the metals that hold the electrons in our DFT code. If that leaves no O or no metal, the most changed one is added, which is that within 4 Å whose 1s level the defect moves most, up or down. In, Ga and Zn count as bonded to O within 2.65, 2.35 and 2.5 Å, and to H within 2.45, 2.2 and 2.25, and H to O within 1.3. An initial-state shift can have the wrong sign beside a defect: in our first 450 or so defects, r²SCAN's hole added 0.4 to 1.0 eV at a hydroxyl, and took 0.3 to 1.0 eV from a metal with trapped electrons, 0.2 ± 0.1 from a hydride's metal and 0.1 ± 0.2 from an O beside a vacancy. Beside a charged defect that was alone, with no free carriers, the shifts would be roughly 0.2 eV higher for each positive charge and lower for each negative one, which can be 100% of them, and that isn't added. The few drawn atoms leave the zero of the shifts with a hole unsure by about 0.04 eV, or 8% of a shift of 0.5 eV. In five defects' cells, a cutoff of 600 eV or four k-points moved r²SCAN's shifts by at most 0.01 eV, or 2% of their mean size. Between gases, such shifts were within about 5% of those of PySCF with all electrons, though each metal had only two or three gases. No larger cell was tried, and no second code has repeated a film. Against hydroxyls' measured O 1s shifts in eight crystalline hydroxides and oxyhydroxides, r²SCAN's were 14% (0.16 eV) off on average, mostly too small, which passes our bar of 25%. LAK's and HSE06's were 12% off. In amorphous InGaZnO₄, ZnGa₂O₄ and ZnAl₂O₄, seven separations of O 1s from a metal's line, less the same in that metal's own oxide, were 92% (0.23 eV) off in r²SCAN, which misses that bar, though the sources themselves scatter by 0.1 to 0.3 eV. The shifts of metal–metal bonds in GaSe and InSe had the right sign and were 33% too small, but are too few for a test. No shift at a vacancy or a hydride was checked."], "members": [{"member": "cell 1, site 117, Ga 16 (3 O and 1 H)", "note": "Its form leaves a lasting rearrangement of the film.", "LAK": 0.11}, {"member": "cell 1, site 123, Ga 15 (4 O and 1 H)", "r²SCAN": -0.02, "LAK": 0.0, "HSE06": -0.01}, {"member": "cell 1, site 154, Ga 14 (3 O and 1 H)", "r²SCAN": 0.23, "LAK": 0.25, "HSE06": 0.21}, {"member": "cell 2, site 108, Ga 17 (3 O and 1 H)", "note": "Its form leaves a lasting rearrangement of the film.", "r²SCAN": 0.16, "LAK": 0.16}, {"member": "cell 2, site 131, Ga 23 (3 O and 1 H)", "note": "Its form leaves a lasting rearrangement of the film.", "r²SCAN": -0.07, "LAK": -0.07, "HSE06": -0.04}, {"member": "cell 3, site 124, Ga 17 (3 O and 1 H)", "r²SCAN": 0.35, "LAK": 0.37, "HSE06": 0.38}, {"member": "cell 4, site 75, Ga 3 (3 O and 1 H)", "note": "Its form leaves a lasting rearrangement of the film.", "r²SCAN": 0.6, "LAK": 0.57, "HSE06": 0.68}, {"member": "cell 5, site 113, Ga 22 (3 O and 1 H)", "HSE06": 0.44}, {"member": "cell 5, site 116, Ga 13 (4 O and 1 H)", "r²SCAN": 0.43, "LAK": 0.5}, {"member": "cell 5, site 138, Ga 2 (4 O and 1 H)", "r²SCAN": 0.24, "LAK": 0.29, "HSE06": 0.28}, {"member": "cell 6, site 126, Ga 13 (3 O and 1 H)", "r²SCAN": 0.04, "LAK": 0.05, "HSE06": 0.03}, {"member": "cell 6, site 147, Ga 21 (3 O and 1 H)", "r²SCAN": 0.65, "LAK": 0.68, "HSE06": 0.7}, {"member": "cell 6, site 73, Ga 17 (3 O and 1 H)", "r²SCAN": -0.12, "LAK": -0.14, "HSE06": -0.12}, {"member": "cell 7, site 107, Ga 7 (3 O and 1 H)", "note": "Its form leaves a lasting rearrangement of the film.", "r²SCAN": 0.58, "LAK": 0.59, "HSE06": 0.61}, {"r²SCAN": 0.19, "LAK": 0.18, "HSE06": 0.18}, {"member": "cell 7, site 140, Ga 9 (3 O and 1 H)", "r²SCAN": 0.1, "LAK": 0.1, "HSE06": 0.11}]}, {"quantity": "the O 1s shift of the most changed O within 4 Å at charge −1 (with two electrons trapped on metals), with the hole, in eV", "methods_and_checks": ["Plane-wave PAW DFT in VASP 6.6.1, with the potentials In_d, Ga_d_GW, Zn, O and H, at 450 eV, in a periodic amorphous cell of about 72 metal atoms, made self-consistent at the one k-point (¼, ¼, ¼). Each run begins with a rough one in PBEsol, which in a charged cell gives a BRMIX warning, as it starts from neutral atoms. Every run is a single point at a structure that r²SCAN relaxed in our DFT code, in a cell that a learned potential had quenched. A defect's structure is a minimum from a search about one site. It needn't be the lowest there, nor its charge the stable one. The cell has one defect for about 100 O, and a uniform background cancels any charge. Its O are matched to the perfect film's by the least movement, which also names any vacant site, and a distance from the defect is from the nearest of that site and its H. r²SCAN and LAK are meta-GGAs, and HSE06 is a screened hybrid. A shift is a core electron's binding energy, as XPS sees it, less its element's mean in the perfect cell. An initial-state shift has no hole, and is that of the depth of r²SCAN's 1s level, for the metals too. A shift with the hole comes from the cost in total energy of taking an electron from one atom's O 1s, In 3d, Ga 2p or Zn 2p shell and out of the cell, while the valence electrons relax, without spin, and the atoms and the other core electrons are held. That cost less the 1s level's depth is set against its mean over eight O, or two atoms of that metal, drawn at random from the perfect cell, and the difference is added to the initial-state shift. A defect's cell is aligned with the perfect one on the levels of the half of the atoms that lie furthest from the defect. The atoms described are any hydroxyl's O, the nearest metal to any H on metal and, where electrons are trapped, the nearby metal or pair of metals whose spheres gain most s electrons in r²SCAN. Beside an H, those must also match the metals that hold the electrons in our DFT code. If that leaves no O or no metal, the most changed one is added, which is that within 4 Å whose 1s level the defect moves most, up or down. In, Ga and Zn count as bonded to O within 2.65, 2.35 and 2.5 Å, and to H within 2.45, 2.2 and 2.25, and H to O within 1.3. An initial-state shift can have the wrong sign beside a defect: in our first 450 or so defects, r²SCAN's hole added 0.4 to 1.0 eV at a hydroxyl, and took 0.3 to 1.0 eV from a metal with trapped electrons, 0.2 ± 0.1 from a hydride's metal and 0.1 ± 0.2 from an O beside a vacancy. Beside a charged defect that was alone, with no free carriers, the shifts would be roughly 0.2 eV higher for each positive charge and lower for each negative one, which can be 100% of them, and that isn't added. The few drawn atoms leave the zero of the shifts with a hole unsure by about 0.04 eV, or 8% of a shift of 0.5 eV. In five defects' cells, a cutoff of 600 eV or four k-points moved r²SCAN's shifts by at most 0.01 eV, or 2% of their mean size. Between gases, such shifts were within about 5% of those of PySCF with all electrons, though each metal had only two or three gases. No larger cell was tried, and no second code has repeated a film. Against hydroxyls' measured O 1s shifts in eight crystalline hydroxides and oxyhydroxides, r²SCAN's were 14% (0.16 eV) off on average, mostly too small, which passes our bar of 25%. LAK's and HSE06's were 12% off. In amorphous InGaZnO₄, ZnGa₂O₄ and ZnAl₂O₄, seven separations of O 1s from a metal's line, less the same in that metal's own oxide, were 92% (0.23 eV) off in r²SCAN, which misses that bar, though the sources themselves scatter by 0.1 to 0.3 eV. The shifts of metal–metal bonds in GaSe and InSe had the right sign and were 33% too small, but are too few for a test. No shift at a vacancy or a hydride was checked."], "members": [{"member": "cell 1, site 117, O 153 (Ga2Zn)", "note": "Its form lies over another that a wider search found at its site. Its form is of a sort that in HSE06 is almost never as stable as charge +1, except in Ga-rich films with no In.", "r²SCAN": 0.03, "LAK": 0.05, "HSE06": 0.05}, {"member": "cell 1, site 123, O 152 (GaZn3)", "note": "Its form lies over another that a wider search found at its site. Its form is of a sort that in HSE06 is almost never as stable as charge +1, except in Ga-rich films with no In.", "LAK": 0.14, "HSE06": 0.14}, {"member": "cell 1, site 123, from a later search, O 93 (GaZn2)", "note": "Its form is shallow in r²SCAN, and may ionise in a larger cell. Its form is of a sort that in HSE06 is almost never as stable as charge +1, except in Ga-rich films with no In.", "r²SCAN": -0.9, "LAK": -0.94, "HSE06": -0.96}, {"member": "cell 1, site 154, O 126 (GaZn2)", "note": "Its form is of a sort that in HSE06 is almost never as stable as charge +1, except in Ga-rich films with no In.", "r²SCAN": 0.2, "LAK": 0.23, "HSE06": 0.19}, {"member": "cell 2, site 108, O 88 (GaZn3)", "note": "Its form leaves a lasting rearrangement of the film. Its form is of a sort that in HSE06 is almost never as stable as charge +1, except in Ga-rich films with no In.", "LAK": -0.16, "HSE06": -0.19}, {"member": "cell 2, site 131, O 123 (Zn4)", "note": "Its form lies over another that a wider search found at its site. Its form is of a sort that in HSE06 is almost never as stable as charge +1, except in Ga-rich films with no In.", "r²SCAN": -0.45, "LAK": -0.49, "HSE06": -0.49}, {"note": "Its form is shallow in r²SCAN, and may ionise in a larger cell. Its form lies over another that a wider search found at its site. Its form is of a sort that in HSE06 is almost never as stable as charge +1, except in Ga-rich films with no In.", "r²SCAN": -0.8, "LAK": -0.82, "HSE06": -0.85}, {"note": "Its form is shallow in r²SCAN, and may ionise in a larger cell. Its form lies over another that a wider search found at its site. Its form is of a sort that in HSE06 is almost never as stable as charge +1, except in Ga-rich films with no In.", "r²SCAN": -0.66, "LAK": -0.66, "HSE06": -0.7}, {"member": "cell 3, site 113, O 83 (Zn4)", "note": "Its form is of a sort that in HSE06 is almost never as stable as charge +1, except in Ga-rich films with no In.", "r²SCAN": -0.87, "LAK": -0.95, "HSE06": -0.93}, {"member": "cell 3, site 124, O 137 (GaZn2)", "note": "Its form is of a sort that in HSE06 is almost never as stable as charge +1, except in Ga-rich films with no In.", "r²SCAN": -0.76, "LAK": -0.77, "HSE06": -0.8}, {"member": "cell 3, site 96, O 136 (GaZn3)", "note": "Its form is shallow in r²SCAN, and may ionise in a larger cell. Its form lies over another that a wider search found at its site. Its form is of a sort that in HSE06 is almost never as stable as charge +1, except in Ga-rich films with no In.", "LAK": -0.51, "HSE06": -0.53}, {"member": "cell 4, site 104, O 124 (Zn4)", "note": "Its form lies over another that a wider search found at its site. Its form is of a sort that in HSE06 is almost never as stable as charge +1, except in Ga-rich films with no In.", "r²SCAN": 0.12, "LAK": 0.11, "HSE06": 0.12}, {"member": "cell 4, site 120, O 78 (GaZn2)", "note": "Its form is shallow in r²SCAN, and may ionise in a larger cell. Its form leaves a lasting rearrangement of the film. Its form lies over another that a wider search found at its site. Its form is of a sort that in HSE06 is almost never as stable as charge +1, except in Ga-rich films with no In.", "r²SCAN": -0.24, "LAK": -0.26, "HSE06": -0.22}, {"member": "cell 4, site 75, O 124 (Zn4)", "note": "Its form is of a sort that in HSE06 is almost never as stable as charge +1, except in Ga-rich films with no In.", "r²SCAN": -0.49, "LAK": -0.49, "HSE06": -0.52}, {"member": "cell 5, site 113, O 133 (GaZn3)", "note": "Its form lies over another that a wider search found at its site. Its form is of a sort that in HSE06 is almost never as stable as charge +1, except in Ga-rich films with no In.", "r²SCAN": -0.08, "LAK": -0.1, "HSE06": -0.1}, {"member": "cell 5, site 116, O 139 (GaZn2)", "note": "Its form lies over another that a wider search found at its site. Its form is of a sort that in HSE06 is almost never as stable as charge +1, except in Ga-rich films with no In.", "r²SCAN": -0.45, "LAK": -0.45}, {"member": "cell 5, site 138, O 75 (Ga2Zn)", "note": "Its form is of a sort that in HSE06 is almost never as stable as charge +1, except in Ga-rich films with no In.", "r²SCAN": -0.28, "LAK": -0.28, "HSE06": -0.29}, {"member": "cell 6, site 126, O 136 (Zn4)", "note": "Its form leaves a lasting rearrangement of the film. Its form is of a sort that in HSE06 is almost never as stable as charge +1, except in Ga-rich films with no In.", "r²SCAN": -0.5, "LAK": -0.56, "HSE06": -0.57}, {"member": "cell 6, site 147, O 125 (GaZn3)", "note": "Its form is of a sort that in HSE06 is almost never as stable as charge +1, except in Ga-rich films with no In.", "r²SCAN": -0.57, "LAK": -0.61, "HSE06": -0.62}, {"member": "cell 6, site 73, O 150 (GaZn2)", "note": "Its form lies over another that a wider search found at its site. Its form is of a sort that in HSE06 is almost never as stable as charge +1, except in Ga-rich films with no In.", "r²SCAN": -0.16, "LAK": -0.16, "HSE06": -0.19}, {"member": "cell 7, site 107, O 132 (Zn4)", "note": "Its form is of a sort that in HSE06 is almost never as stable as charge +1, except in Ga-rich films with no In.", "r²SCAN": -0.11, "LAK": -0.14, "HSE06": -0.14}, {"note": "Its form is shallow in r²SCAN, and may ionise in a larger cell. Its form is of a sort that in HSE06 is almost never as stable as charge +1, except in Ga-rich films with no In.", "r²SCAN": -0.4}, {"member": "cell 7, site 140, O 79 (GaZn3)", "note": "Its form lies over another that a wider search found at its site. Its form is of a sort that in HSE06 is almost never as stable as charge +1, except in Ga-rich films with no In.", "r²SCAN": -0.06, "LAK": -0.05, "HSE06": -0.07}]}, {"quantity": "the O 1s shift of the most changed O within 4 Å at charge +1, with the hole, in eV", "methods_and_checks": ["Plane-wave PAW DFT in VASP 6.6.1, with the potentials In_d, Ga_d_GW, Zn, O and H, at 450 eV, in a periodic amorphous cell of about 72 metal atoms, made self-consistent at the one k-point (¼, ¼, ¼). Each run begins with a rough one in PBEsol, which in a charged cell gives a BRMIX warning, as it starts from neutral atoms. Every run is a single point at a structure that r²SCAN relaxed in our DFT code, in a cell that a learned potential had quenched. A defect's structure is a minimum from a search about one site. It needn't be the lowest there, nor its charge the stable one. The cell has one defect for about 100 O, and a uniform background cancels any charge. Its O are matched to the perfect film's by the least movement, which also names any vacant site, and a distance from the defect is from the nearest of that site and its H. r²SCAN and LAK are meta-GGAs, and HSE06 is a screened hybrid. A shift is a core electron's binding energy, as XPS sees it, less its element's mean in the perfect cell. An initial-state shift has no hole, and is that of the depth of r²SCAN's 1s level, for the metals too. A shift with the hole comes from the cost in total energy of taking an electron from one atom's O 1s, In 3d, Ga 2p or Zn 2p shell and out of the cell, while the valence electrons relax, without spin, and the atoms and the other core electrons are held. That cost less the 1s level's depth is set against its mean over eight O, or two atoms of that metal, drawn at random from the perfect cell, and the difference is added to the initial-state shift. A defect's cell is aligned with the perfect one on the levels of the half of the atoms that lie furthest from the defect. The atoms described are any hydroxyl's O, the nearest metal to any H on metal and, where electrons are trapped, the nearby metal or pair of metals whose spheres gain most s electrons in r²SCAN. Beside an H, those must also match the metals that hold the electrons in our DFT code. If that leaves no O or no metal, the most changed one is added, which is that within 4 Å whose 1s level the defect moves most, up or down. In, Ga and Zn count as bonded to O within 2.65, 2.35 and 2.5 Å, and to H within 2.45, 2.2 and 2.25, and H to O within 1.3. An initial-state shift can have the wrong sign beside a defect: in our first 450 or so defects, r²SCAN's hole added 0.4 to 1.0 eV at a hydroxyl, and took 0.3 to 1.0 eV from a metal with trapped electrons, 0.2 ± 0.1 from a hydride's metal and 0.1 ± 0.2 from an O beside a vacancy. Beside a charged defect that was alone, with no free carriers, the shifts would be roughly 0.2 eV higher for each positive charge and lower for each negative one, which can be 100% of them, and that isn't added. The few drawn atoms leave the zero of the shifts with a hole unsure by about 0.04 eV, or 8% of a shift of 0.5 eV. In five defects' cells, a cutoff of 600 eV or four k-points moved r²SCAN's shifts by at most 0.01 eV, or 2% of their mean size. Between gases, such shifts were within about 5% of those of PySCF with all electrons, though each metal had only two or three gases. No larger cell was tried, and no second code has repeated a film. Against hydroxyls' measured O 1s shifts in eight crystalline hydroxides and oxyhydroxides, r²SCAN's were 14% (0.16 eV) off on average, mostly too small, which passes our bar of 25%. LAK's and HSE06's were 12% off. In amorphous InGaZnO₄, ZnGa₂O₄ and ZnAl₂O₄, seven separations of O 1s from a metal's line, less the same in that metal's own oxide, were 92% (0.23 eV) off in r²SCAN, which misses that bar, though the sources themselves scatter by 0.1 to 0.3 eV. The shifts of metal–metal bonds in GaSe and InSe had the right sign and were 33% too small, but are too few for a test. No shift at a vacancy or a hydride was checked."], "members": [{"member": "cell 1, site 117, O 89 (GaZn2)", "note": "Its form leaves a lasting rearrangement of the film.", "r²SCAN": -0.63, "LAK": -0.63, "HSE06": -0.65}, {"member": "cell 1, site 123, O 103 (GaZn2)", "r²SCAN": -0.16, "LAK": -0.14, "HSE06": -0.19}, {"member": "cell 1, site 154, O 126 (GaZn2)", "r²SCAN": 0.13, "LAK": 0.14, "HSE06": 0.11}, {"member": "cell 2, site 108, O 145 (GaZn3)", "note": "Its form leaves a lasting rearrangement of the film.", "r²SCAN": 0.04, "LAK": 0.02, "HSE06": 0.04}, {"member": "cell 2, site 131, O 76 (GaZn3)", "note": "Its form leaves a lasting rearrangement of the film.", "r²SCAN": 0.52, "LAK": 0.54, "HSE06": 0.53}, {"HSE06": 0.5}, {"member": "cell 3, site 113, O 82 (Ga2Zn)", "note": "Its form leaves a lasting rearrangement of the film.", "r²SCAN": 0.07, "LAK": 0.08, "HSE06": 0.08}, {"member": "cell 3, site 124, O 93 (GaZn3)", "r²SCAN": -0.08, "LAK": -0.11, "HSE06": -0.1}, {"member": "cell 3, site 96, O 89 (GaZn3)", "note": "Its form leaves a lasting rearrangement of the film.", "r²SCAN": 0.19, "LAK": 0.18, "HSE06": 0.19}, {"member": "cell 4, site 104, O 89 (Zn4)", "note": "Its form lies over another that a wider search found at its site.", "r²SCAN": 0.4, "LAK": 0.4, "HSE06": 0.43}, {"member": "cell 4, site 120, O 92 (GaZn3)", "HSE06": -0.13}, {"member": "cell 4, site 75, O 89 (Ga3)", "note": "Its form leaves a lasting rearrangement of the film.", "r²SCAN": 0.92, "LAK": 0.94, "HSE06": 1.02}, {"member": "cell 5, site 113, O 80 (GaZn3)", "r²SCAN": 0.32, "LAK": 0.29, "HSE06": 0.32}, {"member": "cell 5, site 116, O 139 (Ga2Zn2)", "r²SCAN": 0.52, "LAK": 0.51, "HSE06": 0.54}, {"member": "cell 5, site 138, O 75 (Ga2Zn)", "r²SCAN": 0.3, "LAK": 0.31, "HSE06": 0.32}, {"member": "cell 6, site 126, O 101 (GaZn3)", "r²SCAN": 0.25, "LAK": 0.23, "HSE06": 0.25}, {"member": "cell 6, site 147, O 135 (GaZn3)", "r²SCAN": 0.06, "LAK": 0.04, "HSE06": 0.05}, {"member": "cell 6, site 73, O 99 (GaZn2)", "r²SCAN": 0.14, "LAK": 0.16, "HSE06": 0.14}, {"member": "cell 7, site 107, O 132 (Zn4)", "note": "Its form leaves a lasting rearrangement of the film.", "r²SCAN": -0.01, "LAK": -0.02, "HSE06": -0.03}, {"r²SCAN": 0.37, "LAK": 0.37, "HSE06": 0.39}, {"member": "cell 7, site 140, O 143 (GaZn3)", "r²SCAN": 0.67, "LAK": 0.69, "HSE06": 0.69}]}, {"quantity": "the Zn 2p shift of a metal with a share of the trapped electrons at charge −1 (with two electrons trapped on metals), with the hole, in eV", "methods_and_checks": ["Plane-wave PAW DFT in VASP 6.6.1, with the potentials In_d, Ga_d_GW, Zn, O and H, at 450 eV, in a periodic amorphous cell of about 72 metal atoms, made self-consistent at the one k-point (¼, ¼, ¼). Each run begins with a rough one in PBEsol, which in a charged cell gives a BRMIX warning, as it starts from neutral atoms. Every run is a single point at a structure that r²SCAN relaxed in our DFT code, in a cell that a learned potential had quenched. A defect's structure is a minimum from a search about one site. It needn't be the lowest there, nor its charge the stable one. The cell has one defect for about 100 O, and a uniform background cancels any charge. Its O are matched to the perfect film's by the least movement, which also names any vacant site, and a distance from the defect is from the nearest of that site and its H. r²SCAN and LAK are meta-GGAs, and HSE06 is a screened hybrid. A shift is a core electron's binding energy, as XPS sees it, less its element's mean in the perfect cell. An initial-state shift has no hole, and is that of the depth of r²SCAN's 1s level, for the metals too. A shift with the hole comes from the cost in total energy of taking an electron from one atom's O 1s, In 3d, Ga 2p or Zn 2p shell and out of the cell, while the valence electrons relax, without spin, and the atoms and the other core electrons are held. That cost less the 1s level's depth is set against its mean over eight O, or two atoms of that metal, drawn at random from the perfect cell, and the difference is added to the initial-state shift. A defect's cell is aligned with the perfect one on the levels of the half of the atoms that lie furthest from the defect. The atoms described are any hydroxyl's O, the nearest metal to any H on metal and, where electrons are trapped, the nearby metal or pair of metals whose spheres gain most s electrons in r²SCAN. Beside an H, those must also match the metals that hold the electrons in our DFT code. If that leaves no O or no metal, the most changed one is added, which is that within 4 Å whose 1s level the defect moves most, up or down. In, Ga and Zn count as bonded to O within 2.65, 2.35 and 2.5 Å, and to H within 2.45, 2.2 and 2.25, and H to O within 1.3. An initial-state shift can have the wrong sign beside a defect: in our first 450 or so defects, r²SCAN's hole added 0.4 to 1.0 eV at a hydroxyl, and took 0.3 to 1.0 eV from a metal with trapped electrons, 0.2 ± 0.1 from a hydride's metal and 0.1 ± 0.2 from an O beside a vacancy. Beside a charged defect that was alone, with no free carriers, the shifts would be roughly 0.2 eV higher for each positive charge and lower for each negative one, which can be 100% of them, and that isn't added. The few drawn atoms leave the zero of the shifts with a hole unsure by about 0.04 eV, or 8% of a shift of 0.5 eV. In five defects' cells, a cutoff of 600 eV or four k-points moved r²SCAN's shifts by at most 0.01 eV, or 2% of their mean size. Between gases, such shifts were within about 5% of those of PySCF with all electrons, though each metal had only two or three gases. No larger cell was tried, and no second code has repeated a film. Against hydroxyls' measured O 1s shifts in eight crystalline hydroxides and oxyhydroxides, r²SCAN's were 14% (0.16 eV) off on average, mostly too small, which passes our bar of 25%. LAK's and HSE06's were 12% off. In amorphous InGaZnO₄, ZnGa₂O₄ and ZnAl₂O₄, seven separations of O 1s from a metal's line, less the same in that metal's own oxide, were 92% (0.23 eV) off in r²SCAN, which misses that bar, though the sources themselves scatter by 0.1 to 0.3 eV. The shifts of metal–metal bonds in GaSe and InSe had the right sign and were 33% too small, but are too few for a test. No shift at a vacancy or a hydride was checked."], "members": [{"member": "cell 1, site 117, Zn 55 (3 O)", "note": "Its form lies over another that a wider search found at its site. Its form is of a sort that in HSE06 is almost never as stable as charge +1, except in Ga-rich films with no In.", "r²SCAN": -0.21, "LAK": -0.25, "HSE06": -0.3}, {"member": "cell 1, site 123, Zn 29 (3 O)", "note": "Its form lies over another that a wider search found at its site. Its form is of a sort that in HSE06 is almost never as stable as charge +1, except in Ga-rich films with no In.", "r²SCAN": 0.25, "LAK": 0.22, "HSE06": 0.18}, {"member": "cell 1, site 123, Zn 66 (2 O)", "note": "Its form lies over another that a wider search found at its site. Its form is of a sort that in HSE06 is almost never as stable as charge +1, except in Ga-rich films with no In.", "r²SCAN": 0.53, "LAK": 0.52}, {"member": "cell 1, site 154, Zn 55 (3 O)", "note": "Its form is of a sort that in HSE06 is almost never as stable as charge +1, except in Ga-rich films with no In.", "r²SCAN": -0.14, "LAK": -0.18, "HSE06": -0.23}, {"member": "cell 2, site 108, Zn 68 (3 O)", "note": "Its form leaves a lasting rearrangement of the film. Its form is of a sort that in HSE06 is almost never as stable as charge +1, except in Ga-rich films with no In.", "r²SCAN": -0.29, "LAK": -0.32, "HSE06": -0.38}, {"note": "Its form is shallow in r²SCAN, and may ionise in a larger cell. Its form lies over another that a wider search found at its site. Its form is of a sort that in HSE06 is almost never as stable as charge +1, except in Ga-rich films with no In.", "r²SCAN": -0.61, "LAK": -0.69, "HSE06": -0.71}, {"note": "Its form is shallow in r²SCAN, and may ionise in a larger cell. Its form lies over another that a wider search found at its site. Its form is of a sort that in HSE06 is almost never as stable as charge +1, except in Ga-rich films with no In.", "r²SCAN": -0.27, "LAK": -0.3, "HSE06": -0.33}, {"note": "Its form is shallow in r²SCAN, and may ionise in a larger cell. Its form lies over another that a wider search found at its site. Its form is of a sort that in HSE06 is almost never as stable as charge +1, except in Ga-rich films with no In.", "r²SCAN": -0.44, "LAK": -0.5, "HSE06": -0.56}, {"note": "Its form is shallow in r²SCAN, and may ionise in a larger cell. Its form lies over another that a wider search found at its site. Its form is of a sort that in HSE06 is almost never as stable as charge +1, except in Ga-rich films with no In.", "r²SCAN": -0.58, "LAK": -0.65, "HSE06": -0.67}, {"member": "cell 3, site 113, Zn 36 (3 O)", "note": "Its form is of a sort that in HSE06 is almost never as stable as charge +1, except in Ga-rich films with no In.", "r²SCAN": -0.2, "LAK": -0.25, "HSE06": -0.27}, {"member": "cell 3, site 113, Zn 54 (2 O)", "note": "Its form is of a sort that in HSE06 is almost never as stable as charge +1, except in Ga-rich films with no In.", "r²SCAN": -0.06, "LAK": -0.07, "HSE06": -0.1}, {"member": "cell 3, site 124, Zn 34 (3 O)", "note": "Its form is of a sort that in HSE06 is almost never as stable as charge +1, except in Ga-rich films with no In.", "r²SCAN": -0.12, "LAK": -0.12, "HSE06": -0.16}, {"member": "cell 3, site 96, Zn 35 (3 O)", "note": "Its form is shallow in r²SCAN, and may ionise in a larger cell. Its form lies over another that a wider search found at its site. Its form is of a sort that in HSE06 is almost never as stable as charge +1, except in Ga-rich films with no In.", "LAK": -0.49, "HSE06": -0.54}, {"member": "cell 3, site 96, Zn 37 (3 O)", "note": "Its form is shallow in r²SCAN, and may ionise in a larger cell. Its form lies over another that a wider search found at its site. Its form is of a sort that in HSE06 is almost never as stable as charge +1, except in Ga-rich films with no In.", "r²SCAN": -0.45}, {"member": "cell 4, site 104, Zn 41 (3 O)", "note": "Its form lies over another that a wider search found at its site. Its form is of a sort that in HSE06 is almost never as stable as charge +1, except in Ga-rich films with no In.", "r²SCAN": 0.05, "LAK": 0.03, "HSE06": 0.01}, {"member": "cell 4, site 104, Zn 62 (3 O)", "note": "Its form lies over another that a wider search found at its site. Its form is of a sort that in HSE06 is almost never as stable as charge +1, except in Ga-rich films with no In.", "LAK": -0.21, "HSE06": -0.23}, {"member": "cell 5, site 113, Zn 44 (3 O)", "note": "Its form lies over another that a wider search found at its site. Its form is of a sort that in HSE06 is almost never as stable as charge +1, except in Ga-rich films with no In.", "r²SCAN": -0.3, "LAK": -0.3, "HSE06": -0.38}, {"member": "cell 5, site 116, Zn 46 (3 O)", "note": "Its form lies over another that a wider search found at its site. Its form is of a sort that in HSE06 is almost never as stable as charge +1, except in Ga-rich films with no In.", "r²SCAN": 0.27, "LAK": 0.31, "HSE06": 0.2}, {"member": "cell 6, site 126, Zn 38 (3 O)", "note": "Its form leaves a lasting rearrangement of the film. Its form is of a sort that in HSE06 is almost never as stable as charge +1, except in Ga-rich films with no In.", "r²SCAN": 0.2, "LAK": 0.19}, {"member": "cell 6, site 147, Zn 45 (3 O)", "note": "Its form is of a sort that in HSE06 is almost never as stable as charge +1, except in Ga-rich films with no In.", "r²SCAN": -0.21, "LAK": -0.26, "HSE06": -0.32}, {"member": "cell 6, site 73, Zn 46 (2 O and 1 H)", "note": "Its form lies over another that a wider search found at its site. Its form is of a sort that in HSE06 is almost never as stable as charge +1, except in Ga-rich films with no In.", "r²SCAN": 0.26, "LAK": 0.21, "HSE06": 0.2}, {"member": "cell 7, site 107, Zn 36 (3 O)", "note": "Its form is of a sort that in HSE06 is almost never as stable as charge +1, except in Ga-rich films with no In.", "r²SCAN": 0.33, "LAK": 0.32, "HSE06": 0.28}, {"member": "cell 7, site 107, Zn 57 (3 O)", "note": "Its form is of a sort that in HSE06 is almost never as stable as charge +1, except in Ga-rich films with no In.", "r²SCAN": 0.5, "LAK": 0.51, "HSE06": 0.44}, {"member": "cell 7, site 140, Zn 63 (2 O)", "note": "Its form lies over another that a wider search found at its site. Its form is of a sort that in HSE06 is almost never as stable as charge +1, except in Ga-rich films with no In.", "r²SCAN": 0.05, "LAK": 0.02, "HSE06": -0.03}, {"member": "cell 7, site 140, Zn 71 (3 O)", "note": "Its form lies over another that a wider search found at its site. Its form is of a sort that in HSE06 is almost never as stable as charge +1, except in Ga-rich films with no In.", "r²SCAN": -0.07, "LAK": -0.09}]}, {"quantity": "the Zn 2p shift of the nearest metal to an H on metal at charge −1 (with two electrons trapped on metals), with the hole, in eV", "methods_and_checks": ["Plane-wave PAW DFT in VASP 6.6.1, with the potentials In_d, Ga_d_GW, Zn, O and H, at 450 eV, in a periodic amorphous cell of about 72 metal atoms, made self-consistent at the one k-point (¼, ¼, ¼). Each run begins with a rough one in PBEsol, which in a charged cell gives a BRMIX warning, as it starts from neutral atoms. Every run is a single point at a structure that r²SCAN relaxed in our DFT code, in a cell that a learned potential had quenched. A defect's structure is a minimum from a search about one site. It needn't be the lowest there, nor its charge the stable one. The cell has one defect for about 100 O, and a uniform background cancels any charge. Its O are matched to the perfect film's by the least movement, which also names any vacant site, and a distance from the defect is from the nearest of that site and its H. r²SCAN and LAK are meta-GGAs, and HSE06 is a screened hybrid. A shift is a core electron's binding energy, as XPS sees it, less its element's mean in the perfect cell. An initial-state shift has no hole, and is that of the depth of r²SCAN's 1s level, for the metals too. A shift with the hole comes from the cost in total energy of taking an electron from one atom's O 1s, In 3d, Ga 2p or Zn 2p shell and out of the cell, while the valence electrons relax, without spin, and the atoms and the other core electrons are held. That cost less the 1s level's depth is set against its mean over eight O, or two atoms of that metal, drawn at random from the perfect cell, and the difference is added to the initial-state shift. A defect's cell is aligned with the perfect one on the levels of the half of the atoms that lie furthest from the defect. The atoms described are any hydroxyl's O, the nearest metal to any H on metal and, where electrons are trapped, the nearby metal or pair of metals whose spheres gain most s electrons in r²SCAN. Beside an H, those must also match the metals that hold the electrons in our DFT code. If that leaves no O or no metal, the most changed one is added, which is that within 4 Å whose 1s level the defect moves most, up or down. In, Ga and Zn count as bonded to O within 2.65, 2.35 and 2.5 Å, and to H within 2.45, 2.2 and 2.25, and H to O within 1.3. An initial-state shift can have the wrong sign beside a defect: in our first 450 or so defects, r²SCAN's hole added 0.4 to 1.0 eV at a hydroxyl, and took 0.3 to 1.0 eV from a metal with trapped electrons, 0.2 ± 0.1 from a hydride's metal and 0.1 ± 0.2 from an O beside a vacancy. Beside a charged defect that was alone, with no free carriers, the shifts would be roughly 0.2 eV higher for each positive charge and lower for each negative one, which can be 100% of them, and that isn't added. The few drawn atoms leave the zero of the shifts with a hole unsure by about 0.04 eV, or 8% of a shift of 0.5 eV. In five defects' cells, a cutoff of 600 eV or four k-points moved r²SCAN's shifts by at most 0.01 eV, or 2% of their mean size. Between gases, such shifts were within about 5% of those of PySCF with all electrons, though each metal had only two or three gases. No larger cell was tried, and no second code has repeated a film. Against hydroxyls' measured O 1s shifts in eight crystalline hydroxides and oxyhydroxides, r²SCAN's were 14% (0.16 eV) off on average, mostly too small, which passes our bar of 25%. LAK's and HSE06's were 12% off. In amorphous InGaZnO₄, ZnGa₂O₄ and ZnAl₂O₄, seven separations of O 1s from a metal's line, less the same in that metal's own oxide, were 92% (0.23 eV) off in r²SCAN, which misses that bar, though the sources themselves scatter by 0.1 to 0.3 eV. The shifts of metal–metal bonds in GaSe and InSe had the right sign and were 33% too small, but are too few for a test. No shift at a vacancy or a hydride was checked."], "members": [{"member": "cell 1, site 123, from a later search, Zn 59 (3 O and 1 H)", "note": "Its form is shallow in r²SCAN, and may ionise in a larger cell. Its form is of a sort that in HSE06 is almost never as stable as charge +1, except in Ga-rich films with no In.", "r²SCAN": -0.14, "LAK": -0.21, "HSE06": -0.22}, {"member": "cell 2, site 131, Zn 41 (3 O and 1 H)", "note": "Its form lies over another that a wider search found at its site. Its form is of a sort that in HSE06 is almost never as stable as charge +1, except in Ga-rich films with no In.", "r²SCAN": -0.26, "LAK": -0.31, "HSE06": -0.3}, {"note": "Its form is shallow in r²SCAN, and may ionise in a larger cell. Its form lies over another that a wider search found at its site. Its form is of a sort that in HSE06 is almost never as stable as charge +1, except in Ga-rich films with no In.", "r²SCAN": -0.12}, {"note": "Its form is shallow in r²SCAN, and may ionise in a larger cell. Its form lies over another that a wider search found at its site. Its form is of a sort that in HSE06 is almost never as stable as charge +1, except in Ga-rich films with no In.", "r²SCAN": 0.2}, {"member": "cell 3, site 124, Zn 24 (3 O and 1 H)", "note": "Its form is of a sort that in HSE06 is almost never as stable as charge +1, except in Ga-rich films with no In.", "r²SCAN": -0.1, "LAK": -0.12, "HSE06": -0.14}, {"member": "cell 4, site 104, Zn 40 (2 O and 1 H)", "note": "Its form lies over another that a wider search found at its site. Its form is of a sort that in HSE06 is almost never as stable as charge +1, except in Ga-rich films with no In.", "r²SCAN": 0.07, "LAK": 0.03, "HSE06": 0.01}, {"member": "cell 4, site 120, Zn 39 (3 O and 1 H)", "note": "Its form is shallow in r²SCAN, and may ionise in a larger cell. Its form leaves a lasting rearrangement of the film. Its form lies over another that a wider search found at its site. Its form is of a sort that in HSE06 is almost never as stable as charge +1, except in Ga-rich films with no In.", "r²SCAN": 0.28, "LAK": 0.24, "HSE06": 0.27}, {"member": "cell 4, site 75, Zn 40 (3 O and 1 H)", "note": "Its form is of a sort that in HSE06 is almost never as stable as charge +1, except in Ga-rich films with no In.", "r²SCAN": -0.27, "LAK": -0.32, "HSE06": -0.31}, {"member": "cell 5, site 113, Zn 32 (3 O and 1 H)", "note": "Its form lies over another that a wider search found at its site. Its form is of a sort that in HSE06 is almost never as stable as charge +1, except in Ga-rich films with no In.", "r²SCAN": -0.08, "LAK": -0.04}, {"member": "cell 5, site 138, Zn 66 (2 O and 1 H)", "note": "Its form is of a sort that in HSE06 is almost never as stable as charge +1, except in Ga-rich films with no In.", "LAK": 0.16, "HSE06": 0.1}, {"member": "cell 6, site 126, Zn 59 (3 O and 1 H)", "note": "Its form leaves a lasting rearrangement of the film. Its form is of a sort that in HSE06 is almost never as stable as charge +1, except in Ga-rich films with no In.", "r²SCAN": -0.11, "HSE06": -0.16}, {"member": "cell 6, site 147, Zn 32 (3 O and 1 H)", "note": "Its form is of a sort that in HSE06 is almost never as stable as charge +1, except in Ga-rich films with no In.", "r²SCAN": 0.13, "LAK": 0.08, "HSE06": 0.08}, {"member": "cell 6, site 73, Zn 50 (3 O and 1 H)", "note": "Its form lies over another that a wider search found at its site. Its form is of a sort that in HSE06 is almost never as stable as charge +1, except in Ga-rich films with no In.", "r²SCAN": -0.13, "LAK": -0.19, "HSE06": -0.16}]}, {"quantity": "the Zn 2p shift of the nearest metal to an H on metal at charge +1, with the hole, in eV", "methods_and_checks": ["Plane-wave PAW DFT in VASP 6.6.1, with the potentials In_d, Ga_d_GW, Zn, O and H, at 450 eV, in a periodic amorphous cell of about 72 metal atoms, made self-consistent at the one k-point (¼, ¼, ¼). Each run begins with a rough one in PBEsol, which in a charged cell gives a BRMIX warning, as it starts from neutral atoms. Every run is a single point at a structure that r²SCAN relaxed in our DFT code, in a cell that a learned potential had quenched. A defect's structure is a minimum from a search about one site. It needn't be the lowest there, nor its charge the stable one. The cell has one defect for about 100 O, and a uniform background cancels any charge. Its O are matched to the perfect film's by the least movement, which also names any vacant site, and a distance from the defect is from the nearest of that site and its H. r²SCAN and LAK are meta-GGAs, and HSE06 is a screened hybrid. A shift is a core electron's binding energy, as XPS sees it, less its element's mean in the perfect cell. An initial-state shift has no hole, and is that of the depth of r²SCAN's 1s level, for the metals too. A shift with the hole comes from the cost in total energy of taking an electron from one atom's O 1s, In 3d, Ga 2p or Zn 2p shell and out of the cell, while the valence electrons relax, without spin, and the atoms and the other core electrons are held. That cost less the 1s level's depth is set against its mean over eight O, or two atoms of that metal, drawn at random from the perfect cell, and the difference is added to the initial-state shift. A defect's cell is aligned with the perfect one on the levels of the half of the atoms that lie furthest from the defect. The atoms described are any hydroxyl's O, the nearest metal to any H on metal and, where electrons are trapped, the nearby metal or pair of metals whose spheres gain most s electrons in r²SCAN. Beside an H, those must also match the metals that hold the electrons in our DFT code. If that leaves no O or no metal, the most changed one is added, which is that within 4 Å whose 1s level the defect moves most, up or down. In, Ga and Zn count as bonded to O within 2.65, 2.35 and 2.5 Å, and to H within 2.45, 2.2 and 2.25, and H to O within 1.3. An initial-state shift can have the wrong sign beside a defect: in our first 450 or so defects, r²SCAN's hole added 0.4 to 1.0 eV at a hydroxyl, and took 0.3 to 1.0 eV from a metal with trapped electrons, 0.2 ± 0.1 from a hydride's metal and 0.1 ± 0.2 from an O beside a vacancy. Beside a charged defect that was alone, with no free carriers, the shifts would be roughly 0.2 eV higher for each positive charge and lower for each negative one, which can be 100% of them, and that isn't added. The few drawn atoms leave the zero of the shifts with a hole unsure by about 0.04 eV, or 8% of a shift of 0.5 eV. In five defects' cells, a cutoff of 600 eV or four k-points moved r²SCAN's shifts by at most 0.01 eV, or 2% of their mean size. Between gases, such shifts were within about 5% of those of PySCF with all electrons, though each metal had only two or three gases. No larger cell was tried, and no second code has repeated a film. Against hydroxyls' measured O 1s shifts in eight crystalline hydroxides and oxyhydroxides, r²SCAN's were 14% (0.16 eV) off on average, mostly too small, which passes our bar of 25%. LAK's and HSE06's were 12% off. In amorphous InGaZnO₄, ZnGa₂O₄ and ZnAl₂O₄, seven separations of O 1s from a metal's line, less the same in that metal's own oxide, were 92% (0.23 eV) off in r²SCAN, which misses that bar, though the sources themselves scatter by 0.1 to 0.3 eV. The shifts of metal–metal bonds in GaSe and InSe had the right sign and were 33% too small, but are too few for a test. No shift at a vacancy or a hydride was checked."], "members": [{"member": "cell 3, site 113, Zn 36 (3 O and 1 H)", "note": "Its form leaves a lasting rearrangement of the film.", "r²SCAN": 0.34, "LAK": 0.31, "HSE06": 0.33}, {"member": "cell 3, site 96, Zn 37 (3 O and 1 H)", "note": "Its form leaves a lasting rearrangement of the film.", "r²SCAN": -0.03, "LAK": -0.04, "HSE06": -0.04}, {"member": "cell 4, site 104, Zn 41 (3 O and 1 H)", "note": "Its form lies over another that a wider search found at its site.", "r²SCAN": 0.52, "LAK": 0.49}, {"member": "cell 4, site 120, Zn 39 (3 O and 1 H)", "r²SCAN": 0.35, "LAK": 0.32, "HSE06": 0.35}]}]}